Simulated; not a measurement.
{"formula": "Li2SiO3", "space_group": "Cmc2_1", "property": "lattice thermal conductivity", "of": {"temperature_K": 600}, "method": {"name": "the phonons' Boltzmann equation with three-phonon, four-phonon and isotope scattering, and wave-like tunnelling between branches, on forces from r²SCAN", "program": "The DFT code, phono3py 4.13 and FourPhonon 1.3, with our own scripts for the force constants", "known_error": "In our test of r²SCAN near 300 K on 44 crystals that are bonded in three dimensions, it lay typically 13% above single crystals' measured values and 50% above polycrystals', and one in ten was off by a factor of 2."}, "notes": ["The conductivity is a mean over directions, for the perfect lattice as it is at 0 K, whether or not that survives to this temperature.", "The force constants were fitted to the forces in 118 randomly displaced supercells, with Born charges found by perturbation theory with r²SCAN.", "The strongest bonds set the cubic forces' share, which says little of a loosely held atom.", "The carriers' medians are weighted by the heat that each mode carries, and that of the free path needn't be the product of the other two. These medians follow whichever modes still carry the heat, so more scattering can raise them.", "Branches are counted from the lowest at each wavevector.", "The phonons' mesh has 810 wavevectors, and a listed mode's share of the heat is that of all its equivalent wavevectors together. The modes nearest Γ also stand for the longer waves that the mesh misses, so their shares, and those of the lowest frequencies, depend on the mesh.", "Tunnelling between branches is in the conductivity, and is left out of the shares of the heat and of the medians.", "An element's sites are numbered in the order in which the structure lists them.", "Wavevectors q are in the reciprocal axes of the conventional cell.", "The remaining notes are on the crystal's structure and ground state.", "The gap in r²SCAN is typically 20 to 30% too narrow, by our tests."], "structure": {"cell": {"a": 9.353, "b": 5.364, "c": 4.665}, "sites": [["Li", "8b", 0.1741, 0.1562, 0], ["Si", "4a", 0, 0.3281, 0.4959], ["O", "4a", 0, 0.3845, 0.8503], ["O", "8b", 0.1452, 0.1901, 0.4128]], "relaxed_in": "r²SCAN", "starting_structure": "a measured one from the Crystallography Open Database"}, "values": {"conductivity_W_per_m_K": 6.3, "conductivity_by_axis_W_per_m_K": {"a": 5.2, "b": 6.0, "c": 7.8}, "isotopically_pure_conductivity_W_per_m_K": 6.4, "conductivity_in_100_nm_grains_W_per_m_K": 5.1, "conductivity_by_axis_within_one_100_nm_grain_W_per_m_K": {"a": 4.1, "b": 4.8, "c": 6.2}, "frequency_below_which_heat_is_carried_in_100_nm_grains_cm-1": {"50%": 122, "90%": 416}, "percent_of_heat_by_the_lowest_three_branches_in_100_nm_grains": 67, "lattice_thermal_diffusivity_mm2_per_s": 1.7, "isochoric_heat_capacity_MJ_per_m3_K": 3.72, "heat_carriers": {"median_free_path_nm": 15, "median_speed_km_per_s": 4.2, "median_lifetime_ps": 3.3, "percent_of_heat_capacity_that_carries_half_the_heat": 0.87}, "frequency_below_which_heat_is_carried_cm-1": {"50%": 98, "90%": 351}, "percent_of_heat_by_frequency_cm-1": {"0 to 100": 52, "100 to 200": 28, "200 to 300": 8, "300 to 400": 4, "400 to 500": 2, "500 to 600": 1, "over 600": 5}, "percent_of_heat_by_branch": {"1": 25, "2": 32, "3": 17, "4": 4, "5": 3, "6": 2, "7 to 36": 17}, "modes_that_carry_the_most_heat": [{"branch": 2, "at": "q = (0, 0, 1/9)", "equivalent_wavevectors": 2, "frequency_cm-1": 42, "speed_km_per_s": 5.3, "lifetime_ps": 26, "percent_of_heat": 2.4}, {"branch": 2, "at": "q = (0, 1/9, 0)", "equivalent_wavevectors": 2, "frequency_cm-1": 38, "speed_km_per_s": 5.5, "lifetime_ps": 28, "percent_of_heat": 2.2}, {"branch": 2, "at": "q = (1/5, 1/9, 1/9)", "equivalent_wavevectors": 8, "frequency_cm-1": 61, "speed_km_per_s": 4.6, "lifetime_ps": 11, "percent_of_heat": 2.1}, {"branch": 1, "at": "q = (0, 0, 1/9)", "equivalent_wavevectors": 2, "frequency_cm-1": 38, "speed_km_per_s": 4.7, "lifetime_ps": 29, "percent_of_heat": 2.1}, {"branch": 1, "at": "q = (1/5, 1/9, 1/9)", "equivalent_wavevectors": 8, "frequency_cm-1": 56, "speed_km_per_s": 4.4, "lifetime_ps": 12, "percent_of_heat": 2.1}, {"branch": 1, "at": "q = (1/5, 1/9, 0)", "equivalent_wavevectors": 4, "frequency_cm-1": 44, "speed_km_per_s": 4.4, "lifetime_ps": 22, "percent_of_heat": 2.0}, {"branch": 2, "at": "q = (1/5, 1/9, 0)", "equivalent_wavevectors": 4, "frequency_cm-1": 50, "speed_km_per_s": 5.1, "lifetime_ps": 15, "percent_of_heat": 1.9}, {"branch": 2, "at": "q = (1/5, 0, 0)", "equivalent_wavevectors": 2, "frequency_cm-1": 34, "speed_km_per_s": 4.7, "lifetime_ps": 30, "percent_of_heat": 1.9}], "heat_capacity_weighted_anharmonic_linewidth_percent_of_frequency": 3.5, "cubic_forces_at_classical_thermal_displacements_percent_of_harmonic": 22, "four_phonon_percent_of_heat_carrying_phonons_scattering": 13, "tunnelling_percent_of_conductivity": 13}, "ground_state": {"method": "r²SCAN", "program": "dft", "energy_above_hull_meV_per_atom": 0, "magnetic_order": "none"}, "notes_on_the_results": {"notes": ["The conductivity would be 15% higher without four-phonon scattering, and 1% lower in the relaxation-time approximation.", "Our own correction for the longest sound waves, which phono3py's mesh samples poorly, gives 12% of the conductivity.", "The grains' walls are taken to scatter every phonon. The conductivity in grains includes 0.85 W/(m K) of tunnelling, which was calculated again with the walls' scattering added to the modes' widths. The values by axis within one grain include tunnelling.", "Tunnelling isn't calculated again for the mean values without four-phonon scattering and with one isotope of each element, but is held at 0.85 W/(m K).", "By the fitted force constants, the lowest optical mode at Γ is 209 cm⁻¹, moving the atoms mostly along a, with 65% of its kinetic energy on O (60% on O2), 22% on Si and 14% on Li; and the lowest mode of the waves that double the cell, at q = (1/2, 1/2, 0), is 119 cm⁻¹, with 64% of its kinetic energy on O (37% on O1 and 27% on O2) and 29% on Si. A mode can be low because its atoms are heavy, so these shares needn't show which atom is held most loosely.", "A separate calculation of its harmonic spectrum, by frozen waves, found no imaginary mode at its own wavevectors."]}, "run_times": {"this_property": ["Drawing of randomly displaced supercells: 2 s on 4 vCPUs (AMD EPYC).", "r²SCAN single point, 38 runs: from 6 s (60 atoms, 2×2×2 k-mesh) to 13 s (60 atoms, 12 k-points) on 16 vCPUs, summing to 5.2 min.", "r²SCAN single point, 84 runs: from 9 s (36 atoms, 12 k-points) to 21 s (48 atoms, 12 k-points) on 4 vCPUs (AMD EPYC), summing to 19 min.", "r²SCAN DFPT permittivity and Born charges with their ground state (12 atoms, 96 k-points, further k-points of its own for the field's response): 8 s on 16 vCPUs (AMD EPYC).", "phono3py and FourPhonon, phonon Boltzmann transport with three-phonon scattering and randomly sampled four-phonon processes, after a fit of force constants to given forces (12 atoms, 810 three-phonon q-points): 3.6 min on 16 vCPUs (AMD EPYC).", "Together these used 3.7 vCPU-hours."]}}